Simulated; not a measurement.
{"formula": "Ba(AsF6)2", "space_group": "P1", "property": "lattice thermal conductivity", "of": {"temperature_K": 600}, "method": {"name": "the phonons' Boltzmann equation with three-phonon, four-phonon and isotope scattering, and wave-like tunnelling between branches, on forces from r²SCAN+rVV10", "program": "The DFT code, phono3py 4.13 and FourPhonon 1.3, with our own scripts for the force constants", "known_error": "In our tests near 300 K, some in PBEsol, crystals that were too anharmonic for this method or had imaginary modes came out at 0.3 to 4 times the measured value."}, "notes": ["The crystal is taken as perfectly ordered, and any mixing of its elements on one kind of site, as in a solid solution, would usually lower the conductivity, and greatly if their masses differ widely.", "An element's sites are numbered in the order in which the structure lists them.", "Wavevectors q are in the reciprocal axes of the conventional cell.", "The remaining notes are on the crystal's structure and ground state.", "The gap of a halide in r²SCAN+rVV10 is typically 25 to 35% too narrow, by our tests."], "caution": "Some of these results are doubtful; see the notes after them.", "values": {"conductivity_W_per_m_K": null}, "structure": {"cell": {"a": 4.907, "b": 5.307, "c": 9.508, "alpha": 89.7, "beta": 104.37, "gamma": 117.48}, "sites": [["Ba", "1a", 0, 0, 0], ["As", "1a", 0.2495, 0.5433, 0.7354], ["As", "1a", 0.3627, 0.6747, 0.2629], ["F", "1a", 0.0426, 0.512, 0.0935], ["F", "1a", 0.3313, 0.8524, 0.8504], ["F", "1a", 0.1953, 0.2412, 0.6461], ["F", "1a", 0.1375, 0.4071, 0.348], ["F", "1a", 0.1862, 0.8836, 0.2862], ["F", "1a", 0.6294, 0.7476, 0.7139], ["F", "1a", 0.4489, 0.4612, 0.9035], ["F", "1a", 0.562, -0.0669, 0.1511], ["F", "1a", 0.5146, 0.4653, 0.2059], ["F", "1a", 0.676, 0.8453, 0.4116], ["F", "1a", 1.0668, 0.6446, 0.5895], ["F", "1a", 0.9018, 0.3549, 0.7907]], "relaxed_in": "r²SCAN+rVV10", "starting_structure": "a guess, made by putting other elements into another crystal's structure, and relaxing or resizing it with learned potentials"}, "ground_state": {"method": "r²SCAN+rVV10", "program": "dft", "energy_above_hull_meV_per_atom": 0, "magnetic_order": "none"}, "notes_on_the_results": {"notes": ["The conductivity isn't settled, since at 600 K the calculated widths of its phonons are on average 20.9% of their frequencies, counting none as over 100%, and we trust this perturbation theory only up to 8%. Without four-phonon scattering, whose calculated rates are unsure once they are so high, the mean width would be 6.2%. The fitted force constants give no imaginary phonon.", "Much of the heat would pass by tunnelling between modes, which this method overestimates in a crystal of weakly bound layers, chains or molecules. The solution itself came to 0.57 W/(m K), as a mean over directions. That and the figures below may be far off, and count as no values. In our tests, crystals that were too anharmonic mostly came out at 0.4 to 0.9 times their measured conductivities, but CuI at 4 times. The force constants were fitted to the forces in 296 randomly displaced supercells, with Born charges found by perturbation theory with r²SCAN.", "By direction, the solution came to 0.57 W/(m K) along a, 0.58 along b and 0.57 along c, and its principal values are 0.55, 0.57 and 0.60. The lowest lies 36° from the normal to a and b. The lowest isn't settled, since much of it is tunnelling between modes, which this method overestimates across weakly bound layers or chains.", "The heat capacity is 2.74 MJ/(m³ K). In displacements as large as classical thermal motion's, the cubic forces are 21% of the harmonic ones. The strongest bonds set that figure, which says little of a loosely held atom. Over all the modes, most of which carry little heat, the phonons' widths are on average 20.9% of their frequencies, and would be 6.2% without four-phonon scattering. Four-phonon collisions make 40% of the scattering of those that carry the heat.", "Half of the heat is carried by phonons below 30 cm⁻¹, and nine tenths below 397, in a spectrum that reaches 782 and whose widest gap runs from 260 to 348. Half is carried by free paths of over 1.6 nm, in modes that hold 0.83% of the heat capacity. Half is carried by phonons that are faster than 1.4 km/s, and half by those that live longer than 0.98 ps. These medians follow whichever modes still carry the heat, so more scattering can raise them.", "By frequency, in steps of 50 cm⁻¹ from zero, the shares of the heat are 70, 7, 3, 0, 0, 0, 0, 9, 5 and 0%, with 5% above 500. By branch, counted from the lowest at each wavevector, the first 6 carry 19, 27, 24, 3, 2 and 1%, and the other 39 together 24%.", "These are the 8 modes with the largest shares of the heat on this mesh of 495 wavevectors, each with its number of equivalent wavevectors, its frequency, speed and lifetime, and their joint share: branch 3 at q = (1/11, 0, 0), ×2, 20 cm⁻¹, 2.7 km/s, 3.1 ps, 2.7%; branch 3 at q = (1/11, −1/9, 0), ×2, 22 cm⁻¹, 2.8 km/s, 2.3 ps, 2.4%; branch 3 at q = (0, 0, 1/5), ×2, 20 cm⁻¹, 2.5 km/s, 2.9 ps, 2.3%; branch 3 at q = (0, 1/9, 0), ×2, 25 cm⁻¹, 3.0 km/s, 1.6 ps, 1.8%; branch 2 at q = (1/11, 0, 0), ×2, 11 cm⁻¹, 1.6 km/s, 5.5 ps, 1.6%; branch 2 at q = (1/11, −1/9, 0), ×2, 14 cm⁻¹, 1.6 km/s, 4.4 ps, 1.5%; branch 1 at q = (1/11, 0, 0), ×2, 4 cm⁻¹, 2.0 km/s, 3.2 ps, 1.5%; branch 2 at q = (0, 0, 1/5), ×2, 10 cm⁻¹, 1.4 km/s, 5.9 ps, 1.5%. The modes nearest Γ also stand for the longer waves that the mesh misses, so their shares, and those of the lowest frequencies, depend on the mesh. The four-phonon rates are sampled at random, so the lifetime and share of a mode that is scattered mostly that way can be far off.", "It would be 23% higher without four-phonon scattering, the same with one isotope of each element, and the same by relaxation times, which treat every collision as resisting the flow. Tunnelling between modes gives 80% of it, or 0.46 W/(m K), which is left out of the shares of the heat above. Our own correction for the longest sound waves, which phono3py's mesh samples poorly, gives 3% of the conductivity. In grains of 100 nm, whose walls scatter every phonon, it is 0.57 W/(m K), or 100% as much. That includes 0.46 W/(m K) of tunnelling, which was calculated again with the walls' scattering added to the modes' widths. Of the heat in those grains, tunnelling aside, half is carried below 31 cm⁻¹ and nine tenths below 399, and the lowest three branches carry 70%. Tunnelling isn't calculated again for the mean values without four-phonon scattering and with one isotope of each element, but is held at 0.46 W/(m K).", "By the fitted force constants, the lowest optical mode at Γ is 42 cm⁻¹, with 64% of its kinetic energy on F (12% on F10 and 11% on F4) and 33% on As (20% on As2 and 12% on As1); and the lowest mode of the waves that double the cell, at q = (0, 0, 1/2), is 10 cm⁻¹, with 45% of its kinetic energy on F, 29% on As (15% on As2 and 14% on As1) and 26% on Ba. Under 40 cm⁻¹ the fit can be off by tens of cm⁻¹, and can hide a weak instability. A mode can be low because its atoms are heavy, so these shares needn't show which atom is held most loosely.", "At 600 K its phonons are strongly damped. Heat then also shifts their frequencies, which is left out, and can change the value by a third or more.", "In its harmonic spectrum, by frozen waves, a mode at Γ or on the zone's boundary is too soft, beside the calculation's noise, to be sure of its frequency or that it's real.", "The remaining notes are on the crystal's structure and ground state.", "The crystal's relaxation moved far from the starting structure."]}, "run_times": {"this_property": ["Drawing of randomly displaced supercells: 5 s on 4 vCPUs (Intel Xeon).", "r²SCAN+rVV10 single point, 248 runs: from 4 s (45 atoms, 2×2×2 k-mesh) to 38 s (75 atoms, 2×2×2 k-mesh) on 16 vCPUs, summing to 49 min.", "r²SCAN+rVV10 single point, 52 runs: from 13 s (60 atoms, 3 k-points) to 31 s (45 atoms, 6 k-points) on 4 vCPUs (Intel Xeon), summing to 22 min.", "r²SCAN DFPT permittivity and Born charges with their ground state (15 atoms, 60 k-points, further k-points of its own for the field's response): 21 s on 16 vCPUs (Intel Xeon).", "phono3py and FourPhonon, phonon Boltzmann transport with three-phonon scattering and randomly sampled four-phonon processes, after a fit of force constants to given forces (15 atoms, 495 three-phonon q-points): 21 min on 32 vCPUs (AMD EPYC).", "Together these used 26 vCPU-hours."]}}